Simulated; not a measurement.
{"what": "The passage of one Li atom through monolayer 1T-HfS₂ with one S vacancy in the upper face.", "series": ["Metals through monolayer 1T-HfS₂ with one S vacancy in the upper face (the metal changes)", "Li through openings in monolayer 1T-HfS₂ (the opening changes)", "Li through sheets with one chalcogen vacancy in the upper face (the sheet changes)"], "method": "Plane-wave PAW DFT in our DFT code, with a smooth cutoff about 330 eV, Gaussian smearing of 0.01 eV, a dipole correction and a search for lower electronic states at each minimum and top. Structures, and every value that names no other method, are from r²SCAN+rVV10 on Γ alone, at its own lattice constant. The values of HSE06+rVV10, rev-vdW-DF2, RPBE are single points at those structures, and not their own minima or saddles. HSE06's rVV10 has our DFT code's own fitted damping. RPBE has no dispersion. Each value under energies includes the change that r²SCAN+rVV10 gave on a Γ-centred 3×3 k-mesh. The periodic cell is neutral, with one guest, and the sheet free-standing, with no substrate, metal film or field. Energies are static, with no zero-point or thermal terms, and with collinear spin and no spin–orbit coupling.", "search": "The learned potential PET-MAD-S 1.6 proposed the structures: it dropped the atom on up to ten spots of each face (or of one, where they're alike) and put it at 16 random places in the sheet, all within 2.7 Å of the defect's middle, and relaxed 11 ways through, of which 2 had their minima relaxed in DFT. The minima and tops given here were then relaxed in r²SCAN+rVV10, with every atom free and the cell fixed, the tops by a climbing elastic band. The atom was also dropped into the widest channel in r²SCAN+rVV10 itself. The path is the lowest over all those hops, which may be joined through copies by symmetry. Hops that looked far lower than the highest weren't climbed. No path was tried on which the atom stays behind in place of one of the sheet's, so a lower route may exist.", "lab_check": "The barriers are unchecked, as we found no measured one for a metal's passage through a known opening. Against related measurements, mostly on supported sheets or bulk crystals, r²SCAN+rVV10 missed two of our marks. Taking a top under the free atom's energy plus 0.3 eV as passable, it gave 4 of 5 reported outcomes (3 of them inferred with DFT's help), but not the only one that was blocked, Au at bilayer silica. For K on graphene it gave a binding 46% (0.46 eV) stronger, and a height just over 7% lower, than those on graphite, against marks of 25% and 7%. It met our marks on 6 bond lengths in graphene's holes (1.2% off on average; 4 are EXAFS fits of N-doped carbon powders) and on adatoms' sites and magnetism (5 of 6 right, but not Co's site).", "known_errors": "The search can miss a lower path or minimum. A second one, with other random starts and twice the effort, moved 5 of 58 random cases' barriers by over 0.1 eV: one down by 0.4 eV (53%), and four up by 8 to 14%. Another learned potential led DFT to a barrier over 0.1 eV lower in 2 of 27 (by 4 to 5%), and to such a deeper minimum in 1 of 28 (by 7% of its binding). Cells about twice as large moved 10 barriers by 0.05 eV on average (1.5% of their mean, but 45% of the smallest), and their binding energies by up to 7%, though the cases that depend most on the k-mesh weren't among them. In 4 cases VASP, on the same structures, differed by up to 0.02 eV in the barrier (at most 8%) and up to 0.13 eV in the binding energy (29% of that one).", "definitions": "A minimum counts if the guest has pulled none of the sheet's atoms from its place and lies within 3.5 Å of the defect's axis, or else only where no other was found. A landing is the lowest such one that an atom dropped from that side relaxed into, which can lie within the sheet, or at which the proposed paths stopped at over 1.9 Å from the middle on that side, if the way from there has the same top. A barrier is the path's top over that landing, so it leaves out the energy to get away again afterwards. The binding energy is the free atom's and the empty sheet's, less that of the deepest minimum that counts, which needn't lie on the path. A height is over the sheet's middle plane, as that lies about the atom. The solid metal is bcc Li.", "empty_sheet": {"cell": "Hf16S31", "unstrained_lattice_constant_A": 3.633, "faces_are_alike": false, "widest_straight_channel_radius_to_the_nuclei_A": 2.03, "cell_moment_muB": {"r²SCAN+rVV10": 0.0, "HSE06+rVV10": 0.0, "rev-vdW-DF2": 0.0, "RPBE": 0.0}, "highest_filled_and_lowest_empty_level_from_the_upper_vacuum_eV": {"r²SCAN+rVV10": [-5.13, -4.97], "HSE06+rVV10": [-5.17, -4.81]}, "about": "This is the lowest form that was found from starts near the plain cut. One whose atoms have hopped to other sites could be lower.", "largest_move_as_the_opening_relaxed_A": 0.41}, "free_atom_moment_muB": {"r²SCAN+rVV10": 1.0, "HSE06+rVV10": 1.0, "rev-vdW-DF2": 1.0, "RPBE": 1.0}, "outcome": "A trap lies on the path, out of which the atom has to climb about 2.4 eV in r²SCAN+rVV10, more than the barrier from above.", "energies": {"barrier_from_above_eV": {"r²SCAN+rVV10": 2.19, "HSE06+rVV10": 2.27, "rev-vdW-DF2": 1.86, "RPBE": 1.99}, "barrier_from_below_eV": {"r²SCAN+rVV10": 2.25, "HSE06+rVV10": 2.17, "rev-vdW-DF2": 2.08, "RPBE": 2.19}, "binding_energy_eV": {"r²SCAN+rVV10": 2.58, "HSE06+rVV10": 2.49, "rev-vdW-DF2": 2.58, "RPBE": 2.35}, "top_over_the_free_atom_eV": {"r²SCAN+rVV10": -0.33, "HSE06+rVV10": -0.31, "rev-vdW-DF2": -0.5, "RPBE": -0.16}, "deepest_minimum_over_the_solid_metal_eV": {"r²SCAN+rVV10": -0.96}, "top_over_the_solid_metal_eV": {"r²SCAN+rVV10": 1.29}, "deepest_minimum_over_an_adatom_on_the_perfect_sheet_eV": {"r²SCAN+rVV10": 0.25, "HSE06+rVV10": 0.26, "rev-vdW-DF2": 0.25, "RPBE": 0.25}, "top_over_an_adatom_on_the_perfect_sheet_eV": {"r²SCAN+rVV10": 2.5, "HSE06+rVV10": 2.43, "rev-vdW-DF2": 2.33, "RPBE": 2.44}}, "agreement": {"barrier_from_above": "The 4 functionals span 0.41 eV (19% of r²SCAN+rVV10's value), and agree on the sign.", "binding_energy": "The 4 functionals span 0.23 eV (9% of r²SCAN+rVV10's value), and agree on the sign.", "top_over_the_free_atom": "The 4 functionals span 0.34 eV (103% of r²SCAN+rVV10's value), and agree on the sign."}, "landing_from_above": {"height_A": 2.44, "nearest_neighbours_A": {"S": [2.42, 2.42], "Hf": [3.25, 3.25]}, "guest_hirshfeld_moment_muB": 0.0, "guest_bader_charge_e": 0.9, "largest_move_of_a_sheet_atom_A": 0.24, "cell_moment_muB": {"r²SCAN+rVV10": 1.0, "HSE06+rVV10": 1.0, "rev-vdW-DF2": 1.0, "RPBE": 1.0}, "about_the_moments": "On the finer k-mesh r²SCAN+rVV10 gives the cell 0.15 μB, so these moments, and the splitting of any levels, come partly from the coarser one.", "highest_filled_and_lowest_empty_level_from_the_upper_vacuum_eV": {"r²SCAN+rVV10": [-4.75, -4.66], "HSE06+rVV10": [-4.79, -4.53]}}, "landing_from_below": {"height_A": -2.6, "nearest_neighbours_A": {"S": [2.38, 2.38, 2.39]}, "guest_hirshfeld_moment_muB": 0.0, "guest_bader_charge_e": 0.91, "largest_move_of_a_sheet_atom_A": 0.08, "cell_moment_muB": {"r²SCAN+rVV10": 1.0, "HSE06+rVV10": 1.0, "rev-vdW-DF2": 1.0, "RPBE": 1.0}, "highest_filled_and_lowest_empty_level_from_the_upper_vacuum_eV": {"r²SCAN+rVV10": [-5.09, -5.01], "HSE06+rVV10": [-5.12, -4.86]}}, "top_of_the_path": {"height_A": -0.15, "nearest_neighbours_A": {"S": [2.27, 2.27, 2.27], "Hf": [2.6, 2.61, 2.61]}, "guest_hirshfeld_moment_muB": 0.0, "guest_bader_charge_e": 0.84, "largest_move_of_a_sheet_atom_A": 0.2, "cell_moment_muB": {"r²SCAN+rVV10": 1.0, "HSE06+rVV10": 1.0, "rev-vdW-DF2": 1.0, "RPBE": 1.0}, "highest_filled_and_lowest_empty_level_from_the_upper_vacuum_eV": {"r²SCAN+rVV10": [-5.06, -4.97], "HSE06+rVV10": [-5.1, -4.83]}, "energy_of_bending_the_sheet_alone_eV": 0.66}, "lower_minimum_away_from_the_opening": {"under_the_deepest_that_counts_eV": 0.12, "height_A": 2.75, "from_the_axis_A": 4.19, "nearest_neighbours_A": {"S": [2.36, 2.39, 2.39]}}, "path": {"about": "From above to below, in r²SCAN+rVV10, without the finer mesh. Energies count from the landing from above, and the images' include the smearing's entropy.", "steps": [{"minimum_eV": 0.0, "height_A": 2.44, "nearest_neighbours_A": {"S": [2.42, 2.42], "Hf": [3.25, 3.25]}}, {"hop": "not climbed, as it looked far lower than the highest"}, {"minimum_eV": -0.34, "height_A": 2.75, "nearest_neighbours_A": {"S": [2.36, 2.39, 2.39]}}, {"hop": "climbed", "top_eV": 2.02, "images_height_A": [2.75, 3.04, 2.91, 2.44, 1.96, 0.91, -0.15, -1.33, -2.6], "images_eV": [-0.34, -0.02, 0.09, 0.11, 0.57, 1.81, 2.02, 1.06, -0.22], "images_cell_moment_muB": [1.0, 1.0, 1.0, 1.0, 1.0, 1.0, 1.0, 1.0, 1.0]}, {"minimum_eV": -0.22, "height_A": -2.6, "nearest_neighbours_A": {"S": [2.38, 2.38, 2.39]}}], "crosses_this_far_from_the_axis_A": 0.0, "higher_paths_tops_eV": [2.89]}, "structures": {"about": "Cartesian positions in Å, from r²SCAN+rVV10, of the guest and of 24 of the sheet's atoms about its way.", "cell": [[14.533, 0.0, 0.0], [-7.267, 12.586, 0.0], [0.0, 0.0, 17.0]], "empty": ["Hf -2.09 1.21 -0.27", "S -1.76 -1.01 -1.39", "S -1.82 3.06 1.38", "S -3.79 2.19 -1.58", "Hf 0.00 -2.41 -0.27", "S 1.74 -3.10 1.38", "S 0.00 -4.37 -1.58", "Hf 2.09 1.21 -0.27", "S 3.56 0.04 1.38", "S 1.76 -1.01 -1.39", "Hf 0.00 4.20 0.01", "S 1.82 3.06 1.38", "S 0.00 2.03 -1.39", "S -1.83 5.25 -1.41", "Hf 3.64 -2.10 0.01", "S 3.63 -4.21 -1.41", "S 5.46 -1.04 -1.41", "S 3.79 2.19 -1.58", "S 1.83 5.25 -1.41", "S -3.56 0.04 1.38", "S -5.46 -1.04 -1.41", "Hf -3.64 -2.10 0.01", "S -1.74 -3.10 1.38", "S -3.63 -4.21 -1.41"], "landing_from_above": ["Li 1.39 -0.80 2.25", "Hf -1.92 1.11 -0.18", "S -1.85 -1.03 -1.53", "S -1.76 3.05 1.42", "S -3.71 2.14 -1.42", "Hf -0.01 -2.18 -0.34", "S 1.74 -3.02 1.37", "S 0.01 -4.32 -1.51", "Hf 1.88 1.10 -0.34", "S 3.49 0.00 1.37", "S 1.86 -1.08 -1.60", "Hf 0.00 4.21 0.00", "S 1.78 3.01 1.35", "S -0.04 2.12 -1.53", "S -1.85 5.23 -1.39", "Hf 3.67 -2.12 -0.09", "S 3.62 -4.24 -1.43", "S 5.48 -1.02 -1.43", "S 3.75 2.15 -1.51", "S 1.84 5.24 -1.41", "S -3.52 0.00 1.42", "S -5.46 -1.01 -1.39", "Hf -3.65 -2.10 0.00", "S -1.72 -3.04 1.35", "S -3.62 -4.21 -1.41"], "landing_from_below": ["Li 0.00 0.00 -2.67", "Hf -2.11 1.21 -0.19", "S -1.75 -1.01 -1.40", "S -1.80 3.08 1.39", "S -3.77 2.18 -1.56", "Hf 0.00 -2.43 -0.21", "S 1.76 -3.10 1.39", "S 0.00 -4.36 -1.57", "Hf 2.12 1.21 -0.20", "S 3.56 0.02 1.40", "S 1.75 -1.01 -1.41", "Hf 0.00 4.27 0.02", "S 1.80 3.07 1.38", "S 0.00 2.02 -1.40", "S -1.83 5.24 -1.42", "Hf 3.68 -2.12 0.02", "S 3.63 -4.20 -1.44", "S 5.45 -1.04 -1.43", "S 3.77 2.18 -1.56", "S 1.83 5.24 -1.43", "S -3.56 0.02 1.40", "S -5.46 -1.03 -1.43", "Hf -3.69 -2.13 0.02", "S -1.76 -3.10 1.38", "S -3.62 -4.20 -1.44"], "top_of_the_path": ["Li 0.00 -0.01 -0.21", "Hf -2.27 1.29 -0.28", "S -1.73 -0.99 -1.31", "S -1.85 3.07 1.37", "S -3.90 2.25 -1.63", "Hf 0.00 -2.61 -0.32", "S 1.73 -3.14 1.35", "S 0.00 -4.51 -1.65", "Hf 2.27 1.29 -0.29", "S 3.59 0.06 1.38", "S 1.73 -0.99 -1.31", "Hf 0.00 4.25 0.06", "S 1.85 3.07 1.37", "S 0.00 1.99 -1.30", "S -1.82 5.25 -1.40", "Hf 3.68 -2.12 0.04", "S 3.64 -4.20 -1.42", "S 5.46 -1.05 -1.41", "S 3.90 2.25 -1.63", "S 1.82 5.25 -1.40", "S -3.59 0.06 1.38", "S -5.46 -1.05 -1.41", "Hf -3.68 -2.12 0.05", "S -1.73 -3.14 1.35", "S -3.64 -4.19 -1.42"]}, "run_times": ["relaxation with r²SCAN+rVV10 in our DFT code (3 atoms): 8 s on 8 vCPUs (AMD EPYC).", "starting structures, relaxed by the learned potential PET-MAD-S 1.6 (47 atoms): 39 s on 4 vCPUs (AMD EPYC).", "r²SCAN+rVV10 relaxations in our DFT code, with searches for lower electronic states, 22 runs (47 to 48 atoms): 50 to 237 s each on 16 vCPUs (AMD EPYC).", "a search for resting places and paths, by the learned potential PET-MAD-S 1.6 (48 atoms): 288 s on 8 vCPUs (Intel Xeon).", "r²SCAN+rVV10 climbing elastic band in our DFT code, with a search for lower electronic states at its top, 2 runs (48 atoms): 452 to 515 s each on 16 vCPUs (AMD EPYC).", "single points in our DFT code, with searches for lower electronic states, by r²SCAN+rVV10, rev-vdW-DF2, RPBE, 5 runs (1 to 48 atoms): 42 to 552 s each on 16 vCPUs (AMD EPYC).", "HSE06+rVV10 single point in our DFT code, started from r²SCAN+rVV10's, with searches for lower electronic states, 5 runs (1 to 48 atoms): 14 to 34 s each on one H200.", "single points in our DFT code, with searches for lower electronic states, by r²SCAN+rVV10 (47 atoms): 69 s on 16 vCPUs (AMD EPYC).", "r²SCAN+rVV10 relaxation of the solid metal in our DFT code (1 atoms): 13 s on 8 vCPUs (AMD EPYC)."]}